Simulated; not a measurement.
{"formula": "Mg2TeSe", "space_group": "I-42d", "property": "point defect", "of": {"defect": "interstitial Te"}, "method": {"name": "r²SCAN+rVV10 supercell at one k-point, searched from several starting structures in PBEsol, corrected for its size, and set against HSE06's band edges", "program": "VASP 6.6.1, with our DFT code for the band edges and the permittivity, and pydefect 0.10.1 for the correction", "known_error": "This sort of defect wasn't checked systematically, but donors' levels deeper than 0.1 eV were 0.4 eV from measured ones on average, and anion vacancies' 0.6 eV; formation energies were 0.5 eV off for Schottky and Frenkel pairs, nearly all in halides, and a like calculation of neutral oxygen vacancies was 0.8 eV off."}, "notes": ["Charges from +4 to −2 were calculated, in a supercell of 48 atoms whose images lie 11.6 Å apart. There, at one mean-value k-point, away from Γ, VASP relaxed 34 defect structures with PBEsol, and then, with r²SCAN+rVV10, the best at each charge that the defect held. A relaxation stops, often at its first step in the second functional, once it is predicted to gain under 4 meV more in the first or 8 meV in the second, and that gain is counted. One that runs out of steps may have up to 50 meV left. The size correction (after Kumagai and Oba) uses a static permittivity of 7.0 to 7.1 by axis.", "The band edges are HSE06's, by our DFT code, 3.3 eV apart. Aligned by the mean electrostatic potential, HSE06's valence-band top lies 0.29 eV below r²SCAN+rVV10's, and its conduction-band bottom 0.01 eV below r²SCAN+rVV10's, whose gap is 2.98 eV with the supercell's settings. These values leave out spin–orbit coupling, which narrows the ground state's gap by 0.17 eV. Unless it is said below, a deep level stays put while those edges move, so its depth changes by that edge's shift.", "The remaining notes are on the crystal's structure and ground state.", "The gap in r²SCAN+rVV10 is typically 20 to 30% too narrow, by our tests.", "With spin–orbit coupling a gap in r²SCAN+rVV10 is usually too narrow, so it needn't be nearer the real one than the gap without."], "caution": "Some of these results are doubtful; see the notes after them.", "values": {"stable_charges": null, "transition_levels": null, "formation_energy_with_fermi_level_at_valence_band_top_eV": null, "formation_energy_with_fermi_level_in_mid_gap_eV": null}, "structure": {"cell": {"a": 6.189, "c": 12.314}, "sites": [["Mg", "8d", 0.2773, 0.25, 0.125], ["Te", "4a", 0, 0, 0], ["Se", "4b", 0, 0, 0.5]], "relaxed_in": "r²SCAN+rVV10", "starting_structure": "a calculated one from the Alexandria database"}, "ground_state": {"method": "r²SCAN+rVV10", "program": "our DFT code", "energy_above_hull_meV_per_atom": 22, "magnetic_order": "none"}, "notes_on_the_results": {"notes": ["The defect's levels aren't settled, since at a charge of +4 the whole cell rearranged. Started from the same rearrangement, the perfect supercell gains nothing that matters in PBEsol, so the rearrangement is the defect's own, and reaches too far for this cell.", "The study goes on without counting those runs of the defect, so none of the numbers below is settled. As the Fermi level rises through the gap, the defect's charge goes from +2 to 0, then −1, then −2. (+2/0) lies 0.95 eV above the valence-band top and 2.32 eV below the conduction-band bottom. It takes more than one electron at once, but there the charge +1 lies 0.09 eV higher, so near that a negative U isn't shown. (0/−1) lies 2.89 eV above the valence-band top and 0.38 eV below the conduction-band bottom. (−1/−2) lies 2.93 eV above the valence-band top and 0.34 eV below the conduction-band bottom: its hole traps itself on a pair of Te that were 3.32 Å apart. That comes from the closed shell's own orbital, counted from the band edge, which avoids the self-interaction that spreads such a carrier. This level moves with that edge, so HSE06's shift is no part of its depth.", "At a charge of −2, it has 6 Mg at 2.81 to 2.87 Å, 2 Se at 3.22 to 3.26 Å and 2 Te at 3.33 Å, and 2 Te atoms have moved 0.6 to 0.8 Å away from it. At a charge of 0, it has 3 Mg at 2.69 to 3.01 Å and 2 Te at 2.73 to 3.28 Å, and one Te atom has moved 1.3 Å away from it. At a charge of +2, it has 2 Te at 2.81 Å, 1 Mg at 3.11 Å and 1 Se at 3.15 Å, and one Mg atom has moved 2.3 Å away from it. At a charge of −1 the defect has the trapped hole. It is shared by two Te, which close from 3.32 to 3.14 Å and hold 41% and 28% of its orbital.", "Formation energy, not settled: 2.09 eV with the Fermi level in mid-gap (0.19 eV at the valence-band top and 1.37 eV at the conduction-band bottom), under the conditions of growth that favour the defect most, with a chemical potential, counted from the element at 0 K, of −0.09 eV for Te, in equilibrium with solid MgTe from the Materials Project and solid MgTe₂ from the Materials Project. Under the conditions that favour it least, it costs 1.97 eV more. These energies put the crystal 22 meV per atom above its competing phases of other formulas, which is within the functional's error, so it is taken as level with them, which narrows the chemical potentials' range or fixes them.", "At a charge of +2 the defect can capture an electron from the conduction-band bottom, which frees 2.23 eV. Its luminescence isn't settled, since its levels aren't, so these numbers are only for information. The atoms then move, by 10.0 amu^½ Å in mass-weighted distance, and give 0.84 eV to phonons, so the emission peaks at 1.39 eV. Of that relaxation, 0.13 eV is the correction for the cell's size, mostly for the ions' polarisation beyond it. The motion and its forces are only those within the cell. By the forces that set off that motion, the phonons' mean energy is 18 meV, and so the Huang–Rhys factor is 48. That makes the band 0.29 eV wide at half its height in the cold, and 0.50 eV at 300 K. The two states' parabolas cross 0.57 eV up, which is the classical barrier to capture without light. Any error in HSE06's gap passes into these energies. This capture is at the level (+2/+1), 1.04 eV above the valence-band top and 2.23 eV below the conduction-band bottom. That isn't among the levels above, since the state at a charge of +1 misses being stable by 0.09 eV where it comes nearest. In that state, with one unpaired electron and 88% of the atoms' spin on two Te, it has 2 Te at 2.79 to 3.32 Å, 2 Mg at 2.89 to 3.16 Å and 1 Se at 3.05 Å, and one Mg atom has moved 2.2 Å away from it.", "At a charge of +4 at least one starting structure didn't settle, or rearranged the whole cell, and is left out.", "These further numbers aren't settled. Another state at a charge of +4 isn't counted, since the whole cell rearranged. If it is counted, then by r²SCAN+rVV10's own states, at +4, +3, +2, +1, 0, −1 and −2, without the trapped one, the uncounted state at a charge of +4 misses being stable by 1.22 eV.", "Each charge's spin was chosen at a k-point that splits degenerate levels, and in PBEsol unless another came close there, so a higher one may be the true one. Only its likeliest places were calculated, so a lower one may have been missed. At a charge of +2 it has pushed one Mg so far that it may have taken that atom's site, and left that atom as the interstitial. The two may then cost less apart. Only the nearest neighbours are listed, so longer bonds may be left out.", "The remaining notes are on the crystal's structure and ground state.", "An estimate puts this formula's other structure higher. It rests on a stored DFT result in our DFT code's r²SCAN, shifted by a fit to the scale of our DFT code's r²SCAN+rVV10. Only the shift depends on a structure that a learned potential relaxed."]}, "run_times": {"this_property": ["Our DFT code, r²SCAN single point, 2 runs (8 atoms): 7 s (36 k-points) and 9 s (144 k-points) on 4 vCPUs (AMD EPYC).", "Our DFT code, r²SCAN single point with band energies, 3 runs (8 atoms): from 10 s (36 k-points, bands at 9 k-points) to 12 s (36 k-points, bands at 49 k-points) on 4 vCPUs (AMD EPYC), summing to 33 s.", "Our DFT code, HSE06 single point with band energies (8 atoms, 3×3×3 k-mesh, bands at 2 k-points): 22 s on 16 vCPUs (AMD EPYC).", "Our DFT code, r²SCAN DFPT Γ-point phonons, permittivity and Born charges with their ground state (8 atoms, 36 k-points, further k-points of its own for the field's response): 87 s on 4 vCPUs (AMD EPYC).", "pydefect, finite-size charge corrections, 41 runs: 2 to 5 s each on 4 vCPUs (AMD EPYC), summing to 1.8 min.", "Its runs, timed or not, include those on the perfect crystal, and any on an element, but not those behind its hull of competing phases."]}}